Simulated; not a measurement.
{"formula": "CaScIrO6", "space_group": "P-31c", "property": "magnetic moments under pressure", "method": {"name": "r²SCAN, from cells of slightly less and more volume with the shape and atoms relaxed, at 0 K", "program": "dft", "known_error": "In our tests of r²SCAN on three strongly magnetic metals, the net moment's fall with pressure was within 12% of the measured one in two of them, but three times too small in YFe₂, and in 29 crystals whose d ln m/d ln V was 1 or more, another meta-GGA found no magnetic order in half, and typically differed by a factor of two in the rest."}, "notes": ["The values leave out spin–orbit coupling.", "The remaining notes are on the crystal's structure and ground state.", "Without a U, r²SCAN can turn an insulating oxide or halide with moments into a metal.", "The magnetic orders were compared without spin–orbit coupling, which is strong on Ir, and can change which is lowest.", "r²SCAN can give a metal moments that are too large, or that the real one lacks, and can choose the wrong order."], "caution": "The crystal's structure or ground state is in some doubt; see the notes after the results.", "structure": {"cell": {"a": 5.27, "c": 9.759}, "sites": [["Ca", "2b", 0, 0, 0], ["Sc", "2c", "1/3", "2/3", 0.25], ["Ir", "2d", "2/3", "1/3", 0.25], ["O", "12i", 0.0279, 0.3771, 0.6409]], "relaxed_in": "r²SCAN", "starting_structure": "a calculated one from the Alexandria database"}, "values": {"log_moment_slope_with_log_volume": 0.01, "hydrostatic_bulk_modulus_GPa": 90.8}, "ground_state": {"method": "r²SCAN", "program": "dft", "energy_above_hull_meV_per_atom": 92, "magnetic_order": "ferromagnetic"}, "notes_on_the_results": {"notes": ["With 2% less and more volume (steps of 0.02 in ln V), and the shape and atoms relaxed, in the same magnetic order, the pressure changes by +1.89 and −1.75 GPa, which is a bulk modulus of 90.8 GPa. Each 1% of volume changes a by 0.13% and c by 0.75%.", "The integral of the spin density's size, which is 0.23 μB per atom, changes by −0.03% when squeezed and by +0.03% when stretched, so d ln m/d ln V is 0.01. The net moment doesn't change.", "The remaining notes are on the crystal's structure and ground state.", "The Ir ions lie on a symmetry axis and, by a rough count from the net moment, may have their d level partly filled. Uniform strains that split it led to no clearly lower state, but no run started from a Jahn–Teller distortion that alternates from ion to ion. So r²SCAN could have missed a gap that needs such a distortion, or an order of the orbitals or charges."]}, "run_times": {"this_property": ["r²SCAN relaxation in a fixed cell, 5 runs (18 atoms, 500 k-points, spin-polarised): from 19 s (1 step) to 42 s (4 steps) on 16 vCPUs (AMD EPYC), summing to 2.3 min."]}}